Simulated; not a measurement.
{"formula": "C11H11NO4S", "space_group": "P-1", "property": "effective masses", "method": {"name": "r²SCAN+rVV10 without spin–orbit coupling or phonons, as the bare bands' conductivity masses, averaged over each edge's carriers at 300 K", "program": "The DFT code and BoltzTraP2 26.3.1"}, "notes": ["A carrier's mass is the harmonic mean over directions.", "The distance to the next band is the least at one k-point, among the states within 0.1 eV of the edge.", "A density-of-states mass gives the effective density of states at 300 K, and can lie under the conductivity mass where a band isn't parabolic.", "Coordinates of k are in the reciprocal axes of the conventional cell.", "The remaining notes are on the crystal's structure and ground state.", "In a crystal of molecules, the gap in r²SCAN+rVV10 was typically 35 to 45% narrower than by G₀W₀ in our tests."], "structure": {"cell": {"a": 6.749, "b": 8.266, "c": 10.356, "alpha": 71.68, "beta": 77.03, "gamma": 78.11}, "sites": [["C", "2i", 0.01, 0.1353, 0.2512], ["C", "2i", 0.2204, 0.6267, 0.4463], ["C", "2i", 0.2237, 0.6311, 0.3109], ["C", "2i", 0.2464, 0.331, 0.0993], ["C", "2i", 0.258, 0.3378, 0.9578], ["C", "2i", 0.2652, 0.1783, 0.9166], ["C", "2i", 0.2582, 0.478, 0.1332], ["C", "2i", 0.2612, 0.4778, 0.2734], ["C", "2i", 0.2544, 0.4706, 0.5465], ["C", "2i", 0.2953, 0.3167, 0.5112], ["C", "2i", 0.3007, 0.3221, 0.3754], ["H", "2i", -0.0054, 0.986, 0.6679], ["H", "2i", 0.0445, 0.8747, 0.837], ["H", "2i", 0.0917, 0.7617, 0.7114], ["H", "2i", 0.1213, 0.1848, 0.8819], ["H", "2i", 0.193, 0.7463, 0.4736], ["H", "2i", 0.1958, 0.7526, 0.2331], ["H", "2i", 0.2527, 0.4696, 0.6518], ["H", "2i", 0.2692, 0.6022, 0.9473], ["H", "2i", 0.2884, 0.0604, 0.9995], ["H", "2i", 0.3252, 0.1936, 0.5867], ["H", "2i", 0.3886, 0.1755, 0.8285], ["O", "2i", 0.2652, 0.4792, 0.8659], ["O", "2i", 0.2709, 0.6271, 0.0379], ["O", "2i", 0.3029, 0.9912, 0.4363], ["O", "2i", 0.4226, 0.8769, 0.7466], ["N", "2i", 0.2234, 0.172, 0.2045], ["S", "2i", 0.3675, 0.1333, 0.3229]], "relaxed_in": "r²SCAN+rVV10", "starting_structure": "a measured one from the Crystallography Open Database"}, "values": {"electron_mass_mₑ": 6.5, "electron_masses_by_direction_mₑ": {"at 10° from [10−1]": 2.6, "at 18° from [110]": 20, "at 21° from [1−10]": 36}, "electron_density_of_states_mass_mₑ": 8.5, "effective_density_of_conduction_states_at_300_K_per_cm3": 6.2e+20, "conduction_bottom_at": "zone-boundary point k = (0.5, 0.5, 0)", "distance_to_the_next_conduction_band_eV": 0.06, "hole_mass_mₑ": 7.5, "hole_masses_by_direction_mₑ": {"at 4° from a": 4.0, "at 6° from the normal to the ab plane": 8.5, "at 12° from the normal to the ac plane": 27}, "hole_density_of_states_mass_mₑ": 5.9, "effective_density_of_valence_states_at_300_K_per_cm3": 3.6e+20, "valence_top_at": "zone-boundary point k = (0, 0.5, 0)", "distance_to_the_next_valence_band_eV": 0.21}, "ground_state": {"method": "r²SCAN+rVV10", "program": "dft", "energy_above_hull_meV_per_atom": 251, "magnetic_order": "none"}, "notes_on_the_results": {"on_the_method": {"known_error": "We have no test on crystals of molecules or on bands as narrow as its electrons' and holes', whose masses depend strongly on the functional, and whose real carriers often hop as small polarons."}}, "run_times": {"this_property": ["r²SCAN+rVV10 single point with band energies, 6 runs (56 atoms, 18 k-points): from 7 s (bands at 1 k-point) to 42 s (bands at 320 k-points) on 16 vCPUs (AMD EPYC), summing to 2.8 min.", "BoltzTraP2, band interpolation and Boltzmann transport (56 atoms, 4 bands, 486 irreducible k-points): 7 s on 4 vCPUs (AMD EPYC).", "Together these used 45 vCPU-minutes."]}}